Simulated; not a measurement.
{"formula": "MgTiCo2", "space_group": "P4/mmm", "property": "Bader charges", "method": {"name": "r²SCAN, with Bader's analysis of the density", "program": "our DFT code", "known_error": "In our tests on over 100 crystals, our DFT code's and VASP's mean charges of an element differed by 0.01 e in the median, and by about 0.3 e at most, in perchlorates, where our DFT code's match a calculation with all the electrons."}, "notes": ["A Bader charge is not an oxidation state: in a salt it's usually smaller, and in an alloy it also counts how the atoms share the space.", "Our own script averages the atoms' charges, and gives any maximum of the density on a bond between two like atoms of a non-metal or metalloid to those atoms.", "Electrons between the atoms, as in an electride, count as an atom's unless the density has a maximum there.", "The remaining notes are on the crystal's structure and ground state.", "r²SCAN puts the magnetic metals Cr, Fe and Co too low in energy beside many of their compounds, so one that has been made can seem unstable, most of all where that element is among its competing phases.", "r²SCAN can give a metal moments that are too large, or that the real one lacks, and can choose the wrong order."], "caution": "The crystal's structure or ground state is in some doubt; see the notes after the results.", "structure": {"cell": {"a": 3.002, "c": 6.014}, "sites": [["Mg", "1a", 0, 0, 0], ["Ti", "1b", 0, 0, 0.5], ["Co", "2h", 0.5, 0.5, 0.2739]], "relaxed_in": "r²SCAN", "starting_structure": "a calculated one from the Alexandria database"}, "values": {"mean_charges_e": {"Mg": 1.55, "Ti": 1.3, "Co": -1.43}, "mean_basin_volumes_Å3": {"Mg": 5.5, "Ti": 9.7, "Co": 19.5}}, "ground_state": {"method": "r²SCAN", "program": "our DFT code", "energy_above_hull_meV_per_atom": 35, "magnetic_order": "antiferromagnetic"}, "notes_on_the_results": {"notes": ["The remaining notes are on the crystal's structure and ground state.", "Learned potentials relaxed some other structures of this formula and put them higher, and DFT didn't calculate them, so one may still be lower."]}, "run_times": {"this_property": ["Our DFT code, r²SCAN single point with Bader charges (4 atoms, 3,872 k-points, spin-polarised): 2.2 min on 4 vCPUs (AMD EPYC)."]}}